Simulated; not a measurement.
{"formula": "La3BiO4Se3", "space_group": "Amm2", "property": "Raman spectrum", "method": {"name": "harmonic modes at Γ, from force constants, Born charges and Raman tensors by perturbation theory in r²SCAN, with Placzek's formula for a powder's areas at 532 nm and 300 K, off resonance", "program": "The DFT code, with our own scripts for the modes, their symmetries and their areas", "known_error": "In our tests on 40 insulators, half of 110 measured Raman lines were met within 1.4%, and nine in ten within 7%; the line of largest area was the one that is measured strongest in 8 of 10 crystals (whose spectra we took from memory), and no efficiency was set against a measured one."}, "notes": ["Strongest means of largest area. Widths aren't calculated, and a narrow line may stand taller.", "Only a few kinds of bond are examined in naming a mode's motion, so it may also stretch others.", "Wavevectors q are in the reciprocal axes of the conventional cell.", "The vibrations are calculated without spin–orbit coupling, which can shift them with such heavy atoms.", "The remaining notes are on the crystal's structure and ground state.", "Without spin–orbit coupling, the gap in r²SCAN of a compound of Pb, Bi or Po can be far wider than the real one, as it is in PbTe and Bi₂Te₃.", "With spin–orbit coupling a gap in r²SCAN is usually too narrow, so it needn't be nearer the real one than the gap without."], "caution": "Some of these results are doubtful; see the notes after them.", "values": {"lines_allowed_by_symmetry": 30, "strongest_line_cm-1": 204, "strongest_line_percent_of_area": 70, "strongest_line_efficiency_1e-9_per_cm_per_sr": 140000, "total_efficiency_1e-9_per_cm_per_sr": 200000, "lines": [{"frequency_cm-1": 30, "symmetry": "B1", "area_percent_of_strongest": null, "kinetic_energy_and_motion": "Se 70%, La 20%"}, {"frequency_cm-1": 39, "symmetry": "B2", "area_percent_of_strongest": null, "kinetic_energy_and_motion": "Bi 75%"}, {"frequency_cm-1": 73, "symmetry": "B1", "area_percent_of_strongest": "<1", "kinetic_energy_and_motion": "La 46%, Se 27%, Bi 22%"}, {"frequency_cm-1": 78, "symmetry": "B2", "area_percent_of_strongest": "<1", "kinetic_energy_and_motion": "Se 82%, La 16%"}, {"frequency_cm-1": 85, "symmetry": "A1", "area_percent_of_strongest": 19, "kinetic_energy_and_motion": "Bi 43%, La 35%, Se 17%"}, {"frequency_cm-1": 89, "symmetry": "A2", "area_percent_of_strongest": "<1", "kinetic_energy_and_motion": "La 60%, Se 39%"}, {"frequency_cm-1": 103, "symmetry": "B2", "area_percent_of_strongest": "<1", "kinetic_energy_and_motion": "Se 65%, La 34%"}, {"frequency_cm-1": 104, "symmetry": "B1", "area_percent_of_strongest": "<1", "kinetic_energy_and_motion": "La 80%"}, {"frequency_cm-1": 108, "symmetry": "A1", "area_percent_of_strongest": "<1", "kinetic_energy_and_motion": "Se 81%"}, {"frequency_cm-1": 117, "symmetry": "B1", "area_percent_of_strongest": "<1", "kinetic_energy_and_motion": "Se 77%"}, {"frequency_cm-1": 122, "symmetry": "B2", "area_percent_of_strongest": 1, "kinetic_energy_and_motion": "La 87%"}, {"frequency_cm-1": 125, "symmetry": "A1", "area_percent_of_strongest": 2, "kinetic_energy_and_motion": "Se 71%, La 28%"}, {"frequency_cm-1": 127, "symmetry": "A2", "area_percent_of_strongest": "<1", "kinetic_energy_and_motion": "Se 61%, La 39%"}, {"frequency_cm-1": 138, "symmetry": "B1", "area_percent_of_strongest": 1, "kinetic_energy_and_motion": "Se 74%"}, {"frequency_cm-1": 162, "symmetry": "B1", "area_percent_of_strongest": "<1", "kinetic_energy_and_motion": "La 71%, Bi 16%"}, {"frequency_cm-1": 170, "symmetry": "A1", "area_percent_of_strongest": 10, "kinetic_energy_and_motion": "La 78%, Bi 16%"}, {"frequency_cm-1": 186, "symmetry": "A1", "area_percent_of_strongest": 6, "kinetic_energy_and_motion": "La 87%"}, {"frequency_cm-1": 204, "symmetry": "A1", "area_percent_of_strongest": 100, "kinetic_energy_and_motion": "Se 92%"}, {"frequency_cm-1": 238, "symmetry": "B2", "area_percent_of_strongest": "<1", "kinetic_energy_and_motion": "O 91%; stretches Bi–O"}, {"frequency_cm-1": 256, "symmetry": "B1", "area_percent_of_strongest": "<1", "kinetic_energy_and_motion": "O 88%; stretches La–O"}, {"frequency_cm-1": 302, "symmetry": "A1", "area_percent_of_strongest": "<1", "kinetic_energy_and_motion": "O 99%; stretches La–O"}, {"frequency_cm-1": 302, "symmetry": "B1", "area_percent_of_strongest": "<1", "kinetic_energy_and_motion": "O 96%; stretches La–O"}, {"frequency_cm-1": 317, "symmetry": "A1", "area_percent_of_strongest": "<1", "kinetic_energy_and_motion": "O 96%"}, {"frequency_cm-1": 344, "symmetry": "B2", "area_percent_of_strongest": "<1", "kinetic_energy_and_motion": "O 96%; stretches La–O"}, {"frequency_cm-1": 356, "symmetry": "A2", "area_percent_of_strongest": "<1", "kinetic_energy_and_motion": "O 98%; stretches La–O"}, {"frequency_cm-1": 396, "symmetry": "B1", "area_percent_of_strongest": "<1", "kinetic_energy_and_motion": "O 100%; stretches La–O"}, {"frequency_cm-1": 402, "symmetry": "A1", "area_percent_of_strongest": "<1", "kinetic_energy_and_motion": "O 93%; stretches La–O"}, {"frequency_cm-1": 405, "symmetry": "B2", "area_percent_of_strongest": "<1", "kinetic_energy_and_motion": "O 99%; stretches La–O"}, {"frequency_cm-1": 437, "symmetry": "A1", "area_percent_of_strongest": "<1", "kinetic_energy_and_motion": "O 96%; stretches La–O and Bi–O"}, {"frequency_cm-1": 441, "symmetry": "B1", "area_percent_of_strongest": "<1", "kinetic_energy_and_motion": "O 97%; stretches La–O"}], "optical_modes_by_where_symmetry_allows_them": {"Raman": "3A2", "Raman and infrared": "10A1 + 10B1 + 7B2"}, "mean_electronic_permittivity": 7.77}, "structure": {"cell": {"a": 8.495, "b": 4.069, "c": 13.265}, "sites": [["La", "2a", 0, 0, 0], ["La", "4c", 0.2378, 0, 0.3121], ["Bi", "2b", 0.5, 0, 0.9776], ["O", "2a", 0, 0, 0.4127], ["O", "2b", 0.5, 0, 0.3862], ["O", "4c", 0.2494, 0, 0.9084], ["Se", "2a", 0, 0, 0.6892], ["Se", "4c", 0.3534, 0, 0.6407]], "relaxed_in": "r²SCAN", "starting_structure": "a calculated one, made by putting other elements into a structure from the Materials Project or the Crystallography Open Database and relaxing it with the learned potential PET-OMat"}, "ground_state": {"method": "r²SCAN", "program": "dft", "energy_above_hull_meV_per_atom": 25, "magnetic_order": "none"}, "notes_on_the_results": {"notes": ["Its lines under 50 cm⁻¹ aren't counted among the strongest, in the shares or in the efficiencies. They lie close to the laser's own line, and their areas go nearly as the inverse square of an unsure frequency. As calculated, and in percent of the strongest line above 50 cm⁻¹, those areas are under 1 at 30 and 1 at 39 cm⁻¹.", "In the vibration at 204 cm⁻¹, with the largest move of an atom taken as 0.1 Å, the first-order changes of length include +0.20 Å for Se–Se (2.49 Å long) and −0.05 to −0.01 Å for La–Se (3.21 to 3.30 Å long, and changing most at 3.21).", "For the three strongest lines above 50 cm⁻¹, the sites with at least 15% of the kinetic energy are: Se2 (92%) in the A1 line at 204 cm⁻¹; Bi (43%), La1 (22%) and Se1 (16%) in the A1 line at 85 cm⁻¹; La2 (76%) and Bi (16%) in the A1 line at 170 cm⁻¹. An element's sites are numbered in the structure's order.", "With a least direct gap of only 1.73 eV in r²SCAN, the Raman strengths are rough, and in our test a gap of 1.2 eV gave ZnO the wrong strongest line. They grow fast as a gap narrows, so any error in the gap shows in them, and a laser of 2.33 eV that is near the real gap, or above it, gives other strengths, by resonance.", "Polar modes are given at their transverse frequencies, with only the Raman area that is scattered within about 15 cm⁻¹ of those. Their longitudinal and oblique waves scatter at other frequencies, up to 499 cm⁻¹, and are left out of the lines, the total and the shares.", "Its harmonic spectrum, by frozen waves, has a mode of 16i cm⁻¹ at the zone-boundary point q = (0, 0, 1), so the crystal may distort at 0 K, and all of this is for the undistorted structure."]}, "run_times": {"this_property": ["r²SCAN DFPT Γ-point phonons, permittivity and Born charges with their ground state (11 atoms, 80 k-points, 300-point k-mesh for the density and further k-points of its own for the field's response): 2.2 min on 16 vCPUs (AMD EPYC).", "r²SCAN DFPT Γ-point phonons with their ground state (11 atoms, 288 k-points): 94 s on 16 vCPUs (AMD EPYC).", "r²SCAN DFPT Raman tensors and χ⁽²⁾ with their ground state (11 atoms, 108 k-points, 500-point k-mesh for the density and further k-points of its own for the field's response): 37 min on 16 vCPUs (Intel Xeon).", "Together these used 11 vCPU-hours."]}}